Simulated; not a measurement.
{"formula": "La2Fe2Ga", "space_group": "Immm", "property": "relaxed structure and formation energy", "method": {"name": "r²SCAN", "program": "dft", "known_error": "On magnetic metals in our tests, it missed measured formation enthalpies by 0.08 eV per atom and volumes by 2% on average. Its competing phases and elements may have used any of our builds. Put on one zero, their energies agreed within 0.13 meV per atom in nine of ten, but about one magnetic run in fifty ended in another state."}, "notes": ["A learned potential took the relaxation's first steps, and DFT finished it. No distortion of lower symmetry was looked for, except any that an order of spins or orbitals brings, so the crystal may be unstable against one.", "The hull is built from a list of measured and predicted phases of these elements, in the same method. Most of those were relaxed by a learned potential and then loosely by DFT, which in a few left the potential's cell as it was.", "In our tests the cohesive energies of 22 transition metals missed by 0.4 eV per atom on average, and a compound carries its elements' errors in proportion.", "The states at the Fermi level are averaged over about 0.1 eV.", "The formation energy is relative to double hcp La, ferromagnetic bcc Fe and α-Ga.", "Our list of phases has no other structure of this formula, so none was compared.", "r²SCAN puts the magnetic metals Cr, Fe and Co too low in energy beside many of their compounds, so one that has been made can seem unstable, most of all where that element is among its competing phases. In our tests, the formation energies of CoSb, Co₂P, Zr₂Co, HfCo₂, FeGe, FeSi and Cr₃Si lay about 0.1 to 0.2 eV per atom above measured ones, but those of Pt's alloys with Cr or Fe (CrPt₃, FePt, FePt₃ and Fe₃Pt) lay about as far below.", "r²SCAN can give a metal moments that are too large, or that the real one lacks, and can choose the wrong order."], "caution": "Some of these results are doubtful; see the notes after them.", "values": {"formation_energy_eV_per_atom": -0.081, "energy_above_hull_meV_per_atom": 218, "cohesive_energy_eV_per_atom": 4.09, "band_gap_eV": 0.0, "states_at_fermi_level_per_eV_per_atom": 0.72, "unenhanced_sommerfeld_coefficient_mJ_per_K2_per_mol_of_atoms": 1.71, "density_g_per_cm3": 6.84, "volume_Å3_per_atom": 22.3, "magnetic_order": "antiferromagnetic", "kind_of_order_is_decided_in_this_method": true, "net_moment_μB_per_formula_unit": 0.0, "dimensions_of_bonding": 3, "is_polar": false, "nearest_neighbours_Å": {"Fe–Fe": 2.58, "Fe–Ga": 2.58, "La–Fe": 3.11}, "neighbours": {"La": "6 Fe (4 at 3.11 and 2 at 3.26 Å), 4 Ga (2 at 3.26 and 2 at 3.65 Å) and 5 La (4 at 3.64 and 1 at 3.65 Å)", "Fe": "2 Fe at 2.58 and 2.82 Å, 2 Ga at 2.58 Å and 6 La (4 at 3.11 and 2 at 3.26 Å)", "Ga": "4 Fe at 2.58 Å and 8 La (4 at 3.26 and 4 at 3.65 Å) [icosahedron]"}, "lowest_mixture_of_other_formulas": [{"formula": "La5Ga3", "space_group": "P4/ncc", "share_of_atoms": 0.4, "formation_energy_eV_per_atom": -0.557, "structure_is_from": "the Materials Project"}, {"formula": "Fe", "share_of_atoms": 0.4}, {"formula": "La3Ga", "space_group": "P2_1/c", "share_of_atoms": 0.2, "formation_energy_eV_per_atom": -0.38, "structure_is_from": "our own calculations"}], "energy_above_that_mixture_meV_per_atom": 218}, "structure": {"cell": {"a": 4.331, "b": 5.403, "c": 9.531}, "sites": [["La", "4i", 0, 0, 0.3083], ["Fe", "4g", 0, 0.2611, 0], ["Ga", "2b", 0, 0.5, 0.5]], "relaxed_in": "r²SCAN", "before_relaxation": {"source": "a guess, made by putting other elements into a known structure and scaling its cell", "space_group": "Immm", "cell": {"a": 4.438, "b": 5.211, "c": 9.091}, "sites": [["La", "4i", 0, 0, 0.3066], ["Fe", "4g", 0, 0.2639, 0], ["Ga", "2b", 0, 0.5, 0.5]]}}, "notes_on_the_results": {"notes": ["In its magnetic order, a distortion strains the crystal by up to 0.5%, which is averaged out in the structure that is given."]}, "run_times": {"relaxation_and_ground_state": ["The learned potential PET-OMat, first guess at the structure, which DFT may not use (5 atoms): 7 s on 4 vCPUs (AMD EPYC).", "r²SCAN single point, 14 runs: from 8 s (5 atoms, 432 k-points, light settings) to 24 s (5 atoms, 864 k-points, spin-polarised) on 4 vCPUs (AMD EPYC), summing to 3.2 min.", "r²SCAN single point, 13 runs (10 atoms, spin-polarised): from 9 s (216 k-points, light settings) to 27 s (405 k-points) on 16 vCPUs, summing to 3.0 min.", "r²SCAN relaxation, 5 runs (spin-polarised): from 13 s (5 atoms, 432 k-points, 6 steps) to 29 s (10 atoms, 180 k-points, 7 steps) on 16 vCPUs, summing to 1.7 min.", "r²SCAN single point with band energies (10 atoms, 432 k-points, bands at 301 k-points, spin-polarised): 41 s on 16 vCPUs (AMD EPYC).", "Together these used 1.7 vCPU-hours."]}}